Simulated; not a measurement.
{"material": "amorphous Ta₅₁Ti₄₉ oxide", "family": "amorphous high-κ oxides", "design": {"base": "Ta", "second": "Ti", "second_percent": 49, "third": null, "third_percent": 0, "fourth": null, "fourth_percent": 0, "nitrogen": 0}, "nominal_atomic_percent": {"O": 69.28, "Ta": 15.67, "Ti": 15.05}, "method": "One cell of this glass, which learned potentials quenched from the melt and DFT then relaxed. One cell's values scatter about the glass's. Springs kept the hot anions from pairing. So fast a quench leaves more disorder than a real glass has, and the composition may really crystallise or unmix. VASP then calculated the cells in r²SCAN+rVV10 at one k-point, without spin. A cell counts as relaxed if no force is over 0.15 eV/Å. A learned potential proposes how the ions follow a strain or a field, and directions in which it slides are pinned. That can leave one cell's modulus a fifth too high. The moduli are Voigt's averages, an upper bound. Neighbours are counted within 1.32 times the cation's usual distance to its three nearest anions, and their means are over the cations. The mean bond length averages each kind of bond's median. The formation energy is from the elements' crystals and molecules, whose runs had their own cutoff and k-meshes, with no correction. The electrons' responses are plain r²SCAN's. The spectrum is of independent electrons on a finer mesh, with the empty bands raised by HSE06's shift. Tauc's line is fitted where α is 30,000 to 200,000 per cm, and no gap is given where it ends well below the cells' lowest transitions. The index is at 633 nm, from ε∞ in a finite field, with that spectrum's dispersion.", "check_against_measurements": {"summary": "Against measurements on dense films and bulk glasses of oxides and oxynitrides, this method's mean error, and its root-mean-square error in a change, were: density 1% low and 5% (45 cases); Young's modulus 18% low and 21% (29 cases); index 1% high and 3% (34 cases); dielectric constant κ 3% low and 37% (76 cases); Tauc gap 13% low and 23% (31 cases, and 1 with no value). Over amorphous materials of all sorts, they were 1% high and 2% for 50 bond lengths, and 1% high and 13% for 53 coordination numbers. No formation energy or thermal conductivity was compared.", "properties": {"density": {"bar": "met", "least_change_taken_as_resolved": "12%"}, "Young's modulus": {"bar": "missed, with an error in a change of 21% (23% among films), against a bar of 11% and 64% for predicting no change", "least_change_taken_as_resolved": "26%"}, "refractive index": {"bar": "missed, with an error in a change of 4.1% among films, against a bar of 3.5% and 19% for predicting no change", "least_change_taken_as_resolved": "7%"}, "dielectric constant κ": {"bar": "missed, with an error in a change of 37% (45% among films), against a bar of 15% and 90% for predicting no change", "least_change_taken_as_resolved": "57%"}, "Tauc gap": {"bar": "missed, with an error in a change of 23%, against a bar of 9% and 39% for predicting no change", "least_change_taken_as_resolved": "26%"}, "mean bond length": {"bar": "missed, with an error in a change of 2.7% among films, against a bar of 2% and 22% for predicting no change", "least_change_taken_as_resolved": "4%"}, "mean coordination number": {"bar": "missed, with an error in a change of 13% (15% among films), against a bar of 10% and 69% for predicting no change", "least_change_taken_as_resolved": "17%"}}}, "atoms_in_the_cell": {"O": 70, "Ta": 16, "Ti": 15}, "density_g_per_cm3": 5.978, "youngs_modulus_gpa": 100.407, "mean_coordination": 5.581, "mean_bond_length_angstrom": 1.928, "formation_energy_ev_per_atom": -3.137, "static_dielectric_constant": 22.513, "refractive_index": 2.215, "tauc_gap_ev": 4.233, "bulk_modulus_gpa": 80.06, "shear_modulus_gpa": 38.888, "electronic_dielectric_constant": 4.668, "hse06_gap_between_levels_at_gamma_ev": 4.238, "failures": [], "structure_from_the_learned_potential": {"cubic_cell_side_angstrom": 10.963, "positions_angstrom": {"O": [[6.736, 6.764, 2.701], [9.588, 0.33, 2.476], [4.509, 3.767, 7.209], [0.153, 9.251, 2.808], [0.805, 0.232, 0.617], [4.471, 9.906, 9.078], [7.071, 9.294, 9.383], [9.474, 2.8, 3.726], [5.231, 1.757, 5.526], [6.636, 8.433, 4.809], [2.695, 5.147, 1.425], [0.67, 6.335, 0.202], [2.366, 8.257, 7.7], [1.866, 5.737, 6.144], [4.726, 8.239, 2.291], [2.108, 7.349, 2.458], [3.221, 7.987, 10.755], [10.094, 3.587, 8.062], [9.512, 1.414, 6.201], [5.014, 1.586, 8.641], [1.108, 4.434, 3.254], [2.658, 0.176, 5.702], [7.752, 3.722, 9.889], [9.472, 5.428, 9.809], [5.893, 5.297, 5.44], [6.528, 3.278, 4.092], [6.712, 0.613, 10.688], [7.36, 9.551, 1.44], [8.401, 5.241, 3.912], [7.421, 3.385, 6.95], [2.263, 4.082, 8.421], [9.03, 2.194, 0.507], [9.991, 4.965, 1.829], [10.7, 4.333, 5.669], [6.649, 5.535, 8.626], [0.673, 8.636, 9.829], [6.156, 10.503, 6.919], [5.544, 10.457, 3.452], [2.68, 2.961, 4.606], [4.982, 4.052, 10.114], [4.082, 8.752, 5.319], [8.576, 6.169, 7.345], [10.556, 6.646, 3.367], [9.303, 10.299, 10.804], [10.212, 10.674, 7.936], [9.205, 8.019, 9.264], [1.067, 2.306, 6.913], [7.624, 0.552, 4.887], [9.669, 10.1, 5.152], [0.448, 6.233, 8.151], [7.829, 0.755, 8.195], [2.463, 10.503, 2.979], [2.771, 2.144, 10.07], [7.718, 5.011, 1.079], [1.843, 10.671, 9.121], [0.263, 3.602, 10.96], [4.521, 4.792, 3.138], [1.362, 8.604, 5.012], [7.187, 1.367, 2.39], [8.609, 8.226, 3.384], [4.403, 2.153, 2.779], [9.218, 7.473, 0.847], [7.044, 7.125, 10.322], [0.46, 1.009, 4.111], [10.44, 7.514, 6.007], [8.045, 8.862, 7.001], [2.001, 2.399, 1.714], [10.954, 1.461, 9.543], [5.106, 6.002, 0.689], [5.708, 7.663, 7.549]], "Ta": [[8.165, 0.624, 0.995], [6.064, 0.029, 8.972], [3.032, 3.572, 2.822], [3.958, 3.122, 8.916], [9.417, 4.043, 0.185], [8.655, 6.496, 2.411], [8.249, 10.742, 6.64], [3.663, 7.046, 1.281], [0.961, 5.921, 2.003], [7.449, 7.488, 8.309], [10.287, 8.507, 4.395], [5.803, 1.402, 3.767], [6.412, 8.814, 2.98], [0.883, 4.548, 7.287], [6.463, 5.281, 10.566], [8.333, 4.488, 8.135]], "Ti": [[0.071, 10.461, 9.626], [5.637, 8.862, 6.223], [1.711, 1.626, 5.297], [1.274, 2.025, 0.036], [6.263, 5.08, 3.765], [2.78, 9.151, 9.225], [9.348, 1.058, 4.172], [8.251, 8.748, 10.813], [10.721, 7.027, 9.749], [1.249, 7.393, 6.552], [2.767, 9.711, 4.578], [0.727, 10.879, 2.427], [5.838, 3.464, 6.028], [10.491, 1.639, 7.744], [10.143, 4.425, 4.012]]}}, "structure_relaxed_by_dft": {"cubic_cell_side_angstrom": 10.955, "positions_angstrom": {"O": [[6.724, 6.76, 2.683], [9.594, 0.328, 2.453], [4.493, 3.799, 7.21], [0.172, 9.247, 2.793], [0.804, 0.213, 0.604], [4.487, 9.905, 9.055], [7.075, 9.292, 9.362], [9.479, 2.792, 3.677], [5.224, 1.772, 5.544], [6.63, 8.386, 4.817], [2.684, 5.09, 1.432], [0.676, 6.338, 0.18], [2.393, 8.253, 7.684], [1.876, 5.717, 6.136], [4.729, 8.243, 2.285], [2.104, 7.31, 2.467], [3.22, 7.989, 10.753], [10.084, 3.591, 8.082], [9.572, 1.384, 6.154], [5.006, 1.588, 8.615], [1.077, 4.408, 3.264], [2.646, 0.19, 5.76], [7.75, 3.729, 9.869], [9.461, 5.436, 9.783], [5.891, 5.328, 5.447], [6.509, 3.293, 4.074], [6.742, 0.626, 10.649], [7.354, 9.565, 1.434], [8.39, 5.238, 3.899], [7.425, 3.381, 6.907], [2.252, 4.088, 8.449], [9.029, 2.21, 0.511], [9.985, 4.97, 1.825], [10.664, 4.327, 5.674], [6.637, 5.537, 8.609], [0.674, 8.637, 9.798], [6.18, 10.508, 6.906], [5.558, 10.441, 3.503], [2.64, 2.931, 4.646], [4.997, 4.034, 10.105], [4.067, 8.734, 5.297], [8.556, 6.171, 7.315], [10.543, 6.644, 3.351], [9.3, 10.3, 10.779], [10.212, 10.667, 7.938], [9.195, 8.016, 9.247], [1.032, 2.326, 6.947], [7.619, 0.596, 4.888], [9.634, 10.072, 5.123], [0.441, 6.217, 8.133], [7.864, 0.788, 8.166], [2.491, 10.487, 2.986], [2.793, 2.158, 10.125], [7.729, 5.019, 1.073], [1.869, 10.664, 9.123], [0.29, 3.62, 0.027], [4.468, 4.789, 3.19], [1.358, 8.617, 5.012], [7.176, 1.359, 2.385], [8.594, 8.225, 3.364], [4.383, 2.15, 2.803], [9.211, 7.465, 0.824], [7.039, 7.125, 10.315], [0.45, 0.969, 4.116], [10.456, 7.501, 5.998], [8.055, 8.849, 6.99], [1.936, 2.324, 1.788], [0.023, 1.466, 9.537], [5.094, 5.985, 0.703], [5.691, 7.677, 7.534]], "Ta": [[8.173, 0.618, 0.995], [6.078, 0.051, 8.935], [2.997, 3.537, 2.856], [3.944, 3.127, 8.914], [9.413, 4.047, 0.171], [8.65, 6.493, 2.389], [8.266, 10.721, 6.622], [3.653, 7.049, 1.294], [0.96, 5.879, 1.976], [7.428, 7.479, 8.295], [10.298, 8.486, 4.374], [5.806, 1.397, 3.786], [6.425, 8.793, 2.982], [0.887, 4.526, 7.278], [6.451, 5.281, 10.559], [8.322, 4.489, 8.112]], "Ti": [[0.093, 10.448, 9.633], [5.616, 8.869, 6.203], [1.655, 1.611, 5.339], [1.276, 2.029, 0.062], [6.23, 5.09, 3.77], [2.808, 9.146, 9.212], [9.339, 1.06, 4.152], [8.243, 8.749, 10.784], [10.714, 7.02, 9.716], [1.278, 7.381, 6.531], [2.759, 9.742, 4.609], [0.757, 10.874, 2.421], [5.82, 3.483, 6.028], [10.422, 1.65, 7.772], [10.124, 4.417, 4.01]]}}, "run_times": ["melt and quench on the learned potential PET-MAD-S 1.6 (with VASP's single points, to correct its pressure), 6 runs (101 to 104 atoms): 4,093 to 9,217 s each on 4 vCPUs (AMD EPYC, Intel Xeon).", "r²SCAN+rVV10 relaxation in VASP, 6 runs (101 to 104 atoms): 689 to 3,363 s each on 16 vCPUs (AMD EPYC, Intel Xeon).", "r²SCAN response to a field in VASP, 4 runs (101 to 104 atoms): 1,064 to 3,277 s each on 16 vCPUs (AMD EPYC).", "r²SCAN+rVV10 force constants in VASP, 4 runs (101 to 104 atoms): 626 to 961 s each on 16 vCPUs (AMD EPYC, Intel Xeon).", "r²SCAN+rVV10 elastic constants in VASP, 6 runs (101 to 104 atoms): 950 to 1,346 s each on 16 vCPUs (AMD EPYC, Intel Xeon).", "HSE06 levels in VASP, 4 runs (101 to 104 atoms): 189 to 251 s each on 16 vCPUs (AMD EPYC, Intel Xeon).", "r²SCAN optical spectrum in VASP, 4 runs (101 to 104 atoms): 544 to 967 s each on 16 vCPUs (AMD EPYC, Intel Xeon)."]}